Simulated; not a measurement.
{"conductor": "Nb (bcc)", "space_group": "Im-3m (229)", "shape": "a free-standing (111) film", "atoms_in_the_bare_cut's_repeat": "Nb7", "nominal_thickness_nm_at_r²SCAN's_lattice": 0.67, "series": ["The (111) films of Nb (bcc)", "Conductors' bare films of about 0.7 nm in thickness"], "about": "The ballistic conductance counts the channels that are open along the current, with the atoms at rest. It's the most that this perfect periodic structure could pass, with ideal contacts, and isn't a resistivity: a real line conducts far less once it's longer than a mean free path, and roughness can scatter its surface's states most.", "method": "Plane-wave PAW DFT in VASP, in r²SCAN, PBEsol, RPBE and PBEsol+SOC, at 450 eV, with the datasets Nb_pv, about 15 Å of vacuum and no dipole correction. The structure is r²SCAN's, and in PBEsol and RPBE it's scaled evenly to that method's own bulk volume, without being relaxed again. PBEsol+SOC adds spin–orbit coupling to PBEsol's converged potential, without further self-consistency. The self-consistent run, which gives the work function, has a Gaussian smearing of 0.06 eV, and k-points that span 60 Å or more. In its fixed potential we took the bands and their slopes at 512 k-points in r²SCAN, on a mesh that is 3 times as fine near the Fermi level. Our own script then continued each level linearly across its cell of that mesh, found the chemical potential at 300 K, and averaged the number of open channels over the electrons' energies. The bulk's values are calculated likewise, along the same direction. The nominal thickness is that of a layer that holds the conductor's atoms at the bulk's mean volume for an atom. The excess energy is at 0 K, over as much of the bulk crystal as its atoms make. 1 fΩ m² is 10⁻¹⁵ Ω m², and one quantum is 77.5 µS.", "structure_found_by": "It's a flat cut through the crystal. It keeps r²SCAN's bulk lattice along its plane, in the shortest repeat. PBEsol relaxed all its atoms, both as cut and from a shaken start with no symmetry. The shaken one ended no lower, to within 4 meV, so r²SCAN then relaxed the other. Longer repeats and other packings weren't searched, so it needn't be the lowest form, and a real film might reconstruct or break up. r²SCAN's relaxation has 0.1 eV of smearing, and k-points that span 40 Å or more. With those it also tried a start with parallel moments and one with mixed signs. The cell is 0.008 eV lower with moments, so it was relaxed again with them, and the other methods start from those. Each method's final run also started from larger moments, whose state is taken, with no further relaxation, if it's over 3 meV lower. Another magnetic order may be lower still.", "tests": "Our sums gave free electrons' exact conductance within 1% in one, two and three dimensions, but they can miscount at a node or a small gap, usually upwards, unless the mesh there is very fine. Several metals' bulk conductances are within about 1% of those that a second code, our DFT code, gave by another method, and CoSi's and CuAl2's within 3%. A finer mesh moved most tested bulks' by at most about 1%. In seven films, of Cu, Ru, Mo, NiAl, MoP, CoSi and NbAs, a cutoff of 600 eV, 5 Å more vacuum, denser k-points or a finer mesh for the bands moved r²SCAN's conductance by at most 1.1%, its excess energy by 0.4% and its work function by 0.03 eV (0.7%). ", "lab_check": "The conductance hasn't been checked against measurements. The work functions missed our check, on 24 clean faces of ten elements, in films of 1.5 nm or more, against Derry, Kern and Worth's recommended values (as arXiv:1902.07811 quotes them). On average r²SCAN's were 0.28 eV (5.9%) off, PBEsol's 0.20 eV (4.2%) and RPBE's 0.41 eV (8.7%), mostly too low, where our mark was 5%. Their changes between faces were 38 to 43% off, against a mark of 35%, though about 89% had the right sign.", "doubts": ["Some of these results are doubtful; see the notes after them."], "results": {"r²SCAN": {"ballistic_conductance_along": {"[10-1]": {"in_quanta_of_2e2_over_h_per_nm_of_width": 4.86, "per_area_of_the_cross_section_per_fOhm_m2": 0.561, "the_bulk's_per_fOhm_m2": 1.85, "over_the_bulk's": 0.304, "quanta_with_the_chemical_potential_shifted_by_eV": {"-0.2": 6.14, "-0.1": 4.37, "+0.1": 4.69, "+0.2": 4.6}, "percent_in_the_up_spin": 50, "conductivity_over_the_bulk's_if_all_states_had_one_lifetime": 0.154}, "[1-21]": {"in_quanta_of_2e2_over_h_per_nm_of_width": 4.76, "per_area_of_the_cross_section_per_fOhm_m2": 0.549, "the_bulk's_per_fOhm_m2": 1.86, "over_the_bulk's": 0.296, "quanta_with_the_chemical_potential_shifted_by_eV": {"-0.2": 5.99, "-0.1": 4.2, "+0.1": 4.7, "+0.2": 4.56}, "percent_in_the_up_spin": 50, "conductivity_over_the_bulk's_if_all_states_had_one_lifetime": 0.154}}, "density_of_states_at_the_chemical_potential_per_eV_and_atom_of_the_conductor": 0.819, "the_bulk's_density_of_states": 1.43, "work_function_eV": 3.62, "excess_energy_eV_per_atom": 0.856, "excess_energy_per_nominal_surface_J_m2": 2.52, "moments_in_the_atoms'_spheres_muB": {"least": -0.49, "most": 0.5, "sum": 0.01}}, "PBEsol": {"lengths_scaled_by": 0.9894, "ballistic_conductance_along": {"[10-1]": {"in_quanta_of_2e2_over_h_per_nm_of_width": 6.46, "per_area_of_the_cross_section_per_fOhm_m2": 0.754, "the_bulk's_per_fOhm_m2": 1.91, "over_the_bulk's": 0.394, "quanta_with_the_chemical_potential_shifted_by_eV": {"-0.2": 7.22, "-0.1": 5.73, "+0.1": 6.53, "+0.2": 6.79}, "conductivity_over_the_bulk's_if_all_states_had_one_lifetime": 0.222}, "[1-21]": {"in_quanta_of_2e2_over_h_per_nm_of_width": 6.42, "per_area_of_the_cross_section_per_fOhm_m2": 0.749, "the_bulk's_per_fOhm_m2": 1.93, "over_the_bulk's": 0.389, "quanta_with_the_chemical_potential_shifted_by_eV": {"-0.2": 7.16, "-0.1": 5.68, "+0.1": 6.55, "+0.2": 6.81}, "conductivity_over_the_bulk's_if_all_states_had_one_lifetime": 0.222}}, "density_of_states_at_the_chemical_potential_per_eV_and_atom_of_the_conductor": 1.1, "the_bulk's_density_of_states": 1.44, "work_function_eV": 3.67, "excess_energy_eV_per_atom": 0.881, "excess_energy_per_nominal_surface_J_m2": 2.64, "moments_in_the_atoms'_spheres_muB": "none"}, "RPBE": {"lengths_scaled_by": 1.0061, "ballistic_conductance_along": {"[10-1]": {"in_quanta_of_2e2_over_h_per_nm_of_width": 6.33, "per_area_of_the_cross_section_per_fOhm_m2": 0.726, "the_bulk's_per_fOhm_m2": 1.83, "over_the_bulk's": 0.396, "quanta_with_the_chemical_potential_shifted_by_eV": {"-0.2": 6.85, "-0.1": 5.64, "+0.1": 6.32, "+0.2": 6.81}, "conductivity_over_the_bulk's_if_all_states_had_one_lifetime": 0.224}, "[1-21]": {"in_quanta_of_2e2_over_h_per_nm_of_width": 6.31, "per_area_of_the_cross_section_per_fOhm_m2": 0.725, "the_bulk's_per_fOhm_m2": 1.85, "over_the_bulk's": 0.393, "quanta_with_the_chemical_potential_shifted_by_eV": {"-0.2": 6.77, "-0.1": 5.57, "+0.1": 6.36, "+0.2": 6.86}, "conductivity_over_the_bulk's_if_all_states_had_one_lifetime": 0.224}}, "density_of_states_at_the_chemical_potential_per_eV_and_atom_of_the_conductor": 1.19, "the_bulk's_density_of_states": 1.55, "work_function_eV": 3.44, "excess_energy_eV_per_atom": 0.764, "excess_energy_per_nominal_surface_J_m2": 2.22, "moments_in_the_atoms'_spheres_muB": "none"}, "PBEsol+SOC": {"lengths_scaled_by": 0.9894, "ballistic_conductance_along": {"[10-1]": {"in_quanta_of_2e2_over_h_per_nm_of_width": 6.45, "per_area_of_the_cross_section_per_fOhm_m2": 0.753, "the_bulk's_per_fOhm_m2": 1.91, "over_the_bulk's": 0.394, "quanta_with_the_chemical_potential_shifted_by_eV": {"-0.2": 7.16, "-0.1": 5.7, "+0.1": 6.48, "+0.2": 6.58}, "conductivity_over_the_bulk's_if_all_states_had_one_lifetime": 0.219}, "[1-21]": {"in_quanta_of_2e2_over_h_per_nm_of_width": 6.39, "per_area_of_the_cross_section_per_fOhm_m2": 0.746, "the_bulk's_per_fOhm_m2": 1.92, "over_the_bulk's": 0.388, "quanta_with_the_chemical_potential_shifted_by_eV": {"-0.2": 7.11, "-0.1": 5.65, "+0.1": 6.47, "+0.2": 6.59}, "conductivity_over_the_bulk's_if_all_states_had_one_lifetime": 0.219}}, "density_of_states_at_the_chemical_potential_per_eV_and_atom_of_the_conductor": 1.09, "the_bulk's_density_of_states": 1.45}}, "agreement_on_the_conductance_per_area": {"[10-1]": {"range_across_methods_as_percent_of_their_mean": 28, "it_is": "below the bulk's in every method"}, "[1-21]": {"range_across_methods_as_percent_of_their_mean": 29, "it_is": "below the bulk's in every method"}}, "inside_the_film": {"about": "In r²SCAN. The shares of the conductance along [10-1] weigh each state by its projections on the atoms' spheres, which favour d orbitals.", "layers": 7, "spacings_of_the_top_layers_in_the_bulk_and_here_A": [[0.958, 0.689], [0.958, 0.847], [0.958, 1.011]], "percent_of_the_conductance_by_layer_from_the_top": [["Nb", 18.6], ["Nb", 17.8], ["Nb", 9.5], ["Nb", 8.1], ["Nb", 9.5], ["Nb", 17.8], ["Nb", 18.6]]}, "structure_in_r²SCAN": {"repeat_A": [[4.695, 0.0, 0.0], [2.3475, 4.066, 0.0]], "currents'_directions": {"[10-1]": [1.0, 0.0, 0.0], "[1-21]": [0.0, -1.0, 0.0]}, "atoms_A": [["Nb", 0.0, 0.0, 7.855], ["Nb", 4.695, 2.711, 8.543], ["Nb", 2.347, 1.355, 9.389], ["Nb", 0.0, 0.0, 10.4], ["Nb", 4.695, 2.711, 11.41], ["Nb", 2.347, 1.355, 12.257], ["Nb", 0.0, 0.0, 12.946]], "their_moments_muB": [-0.46, -0.22, 0.12, 0.0, -0.13, 0.24, 0.48]}, "notes_on_the_results": {"doubts": ["It has moments in r²SCAN, unlike the bulk in these runs. r²SCAN tends to overestimate a metal's moments, so they may be too large or spurious.", "The methods differ by over half on the largest moment, which is part of their spread."]}, "run_times": ["r²SCAN relaxation of a bulk crystal, in VASP, 2 runs (1 atoms): 17 to 34 s each on 16 vCPUs (AMD EPYC).", "r²SCAN bands of a bulk crystal, in VASP (1 atoms): 292 s on 16 vCPUs (Intel Xeon).", "PBEsol relaxation of a bulk crystal, in VASP, 2 runs (1 atoms): 4 to 11 s each on 16 vCPUs (AMD EPYC).", "PBEsol bands of a bulk crystal, in VASP (1 atoms): 96 s on 16 vCPUs (AMD EPYC).", "RPBE relaxation of a bulk crystal, in VASP, 2 runs (1 atoms): 6 to 15 s each on 16 vCPUs (AMD EPYC, Intel Xeon).", "RPBE bands of a bulk crystal, in VASP (1 atoms): 129 s on 16 vCPUs (AMD EPYC).", "PBEsol bands with spin–orbit coupling of a bulk crystal, in VASP (1 atoms): 426 s on 16 vCPUs (AMD EPYC).", "PBEsol relaxation of a film, in VASP, 2 runs (7 atoms): 136 to 438 s each on 16 vCPUs (AMD EPYC).", "r²SCAN relaxation of a film, in VASP, 2 runs (7 atoms): 249 to 605 s each on 16 vCPUs (AMD EPYC, Intel Xeon).", "r²SCAN single point of a film, in VASP, 3 runs (7 atoms): 502 to 718 s each on 16 vCPUs (Intel Xeon).", "r²SCAN bands of a film, in VASP (7 atoms): 11,397 s on 16 vCPUs (AMD EPYC).", "r²SCAN single point of a bulk crystal, in VASP (1 atoms): 42 s on 16 vCPUs (AMD EPYC).", "PBEsol bands of a film, in VASP (7 atoms): 2,300 s on 16 vCPUs (Intel Xeon).", "PBEsol single point of a film, in VASP (7 atoms): 313 s on 16 vCPUs (Intel Xeon).", "PBEsol single point of a bulk crystal, in VASP (1 atoms): 18 s on 16 vCPUs (AMD EPYC).", "RPBE bands of a film, in VASP (7 atoms): 3,845 s on 16 vCPUs (AMD EPYC).", "RPBE single point of a film, in VASP (7 atoms): 208 s on 16 vCPUs (AMD EPYC).", "RPBE single point of a bulk crystal, in VASP (1 atoms): 16 s on 16 vCPUs (AMD EPYC).", "PBEsol bands with spin–orbit coupling of a film, in VASP (7 atoms): 10,954 s on 16 vCPUs (Intel Xeon)."]}